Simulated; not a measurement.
{"material": "A free film of polar orthorhombic (Pca2₁) ZrO2 with (111) faces, 5 layers of cations thick, at its crystal's own lattice, with 1 × (O replaced by N on the polarisation's positive face and H⁺ added on its negative one) in the cell", "series": ["A free film of polar orthorhombic (Pca2₁) ZrO2 with (111) faces, 5 layers of cations thick, at its crystal's own lattice. What changes is what cancels the polarisation's bound charge.", "A free film of a compound in the phase polar orthorhombic (Pca2₁) with (111) faces, 5 layers of cations thick, at its crystal's own lattice, with 1 × (O replaced by N on the polarisation's positive face and H⁺ added on its negative one) in the cell. What changes is the compound."], "method": "Plane-wave PAW DFT in VASP 6.6.1, with static nuclei and a 600 eV cutoff, on a neutral periodic film of Zr20O39HN with 14 Å of vacuum and a dipole correction. It was cut from the crystal's r²SCAN+rVV10 structure (indexed on a cell of 5.273, 5.062 and 5.085 Å at 90.0°, 90.0° and 90.0°), with a face of 7.175 × 7.310 Å at 60.8°. Energies are on a 1×2 k-mesh that is shifted off Γ. Levels are on a 2×2 one with Γ, which can miss a band's edge, and so are HSE06's energies, as differences from r²SCAN+rVV10's. One-shot HSE06 is HSE06's energy and levels on r²SCAN+rVV10's orbitals, without self-consistency. There is no vibrational energy, substrate or electrode. The learned potential PET-MAD, with an electrostatic term of ours, relaxed 853 arrangements of a face on 1 cut of the crystal, with the inside held, and then 48 whole films. It also relaxed 2 starts made from the forms that like films take at another thickness or strain, in a smaller cell or in a like compound. With steps from PET-MAD, r²SCAN+rVV10 relaxed 6 structures, and this is the lowest that keeps the phase. The others ended +0.03, +0.04, +0.22, +0.24 and +0.25 eV from it. No larger cell was searched, and no other phase unless this film or a like one fell into it. Every atom was free, with no symmetry. The other functionals' values are single points on that structure and on its crystal's. By our own marks, a film keeps its phase if at most a twentieth of its middle layers' bonds break, as few are new, and as vectors they lie within 0.35 Å of the crystal's on average. A bond that moves by over 1.2 Å counts as broken.", "known_errors": ["We have no measured energy for this sort of ending.", "The crystals' ionisation energies in HSE06, one-shot or self-consistent, against 9 from photoemission on oxides and GaN: 7% off on average (our mark is 10%), and 3 are too large in size; the changes between them are 71% off (mark 50%), and 24 of 27 go the right way. This missed our marks.", "A search with twice the effort, from another seed, found a lower form, by over 0.02 J/m², in 3 of 34 films with an ending or moved ions that keep their phase. The largest gain was 0.09 J/m², or 8% of their mean surface energy.", "The records give the forms so found, but a film with no such start may have missed as much.", "With hydrogen on the faces, the levels depend on which of several nearly tied arrangements is lowest. In 33 of our first 94 watered films with several forms, those within 0.1 eV of each other differed by over 0.5 eV in the vacuum's step, and by up to 1.9 eV, or 30% of an ionisation energy.", "In PBEsol, Quantum ESPRESSO's energies for each area differ from VASP's by 1.1% on average, in 82 of our bare films.", "On average over the 319 of our bare ZrO2 films that had both, one-shot HSE06 differs from self-consistent HSE06 by 0.2% in the energy for each area, +0.05 eV (+0.6%) in the ionisation energy and +0.12 eV (+2.4%) in the gap."], "thickness_at_the_crystal's_density_nm": 1.48, "r²SCAN+rVV10_phase": "Of the 53 bonds that its middle has as cut, it has broken 0, and it has made 0 new. As vectors they lie 0.03 Å from the crystal's. The coordination there is 6.7. So it keeps its phase.", "energies": {"about": "The film's energy over that of its crystal and the gases, for the area of its two faces, so it's their mean. The cell takes up 1 NH3 and gives off 1 H2O, as free molecules at 0 K.", "surface_energy_J_per_m2": {"r²SCAN+rVV10": 1.688, "r²SCAN": 1.459, "PBEsol": 1.375, "LDA": 1.612, "one-shot HSE06": 1.341, "spread_as_percent_of_the_main_value": 21}, "the_compound's_usual_phase": "monoclinic (P2₁/c)", "the_film's_energy_over_that_phase's_crystal_and_the_gases_meV_per_cation": {"r²SCAN+rVV10": 516.8, "r²SCAN": 466.7, "PBEsol": 445.1, "LDA": 500.4, "one-shot HSE06": 445.2}, "its_own_crystal's_part_of_that_meV_per_cation": {"r²SCAN+rVV10": 34.8, "r²SCAN": 50.0, "PBEsol": 52.3, "LDA": 40.1, "one-shot HSE06": 62.4}, "energy_of_the_change_from_the_bare_film_eV": {"for": "each pair of charges", "r²SCAN+rVV10": 0.565, "r²SCAN": 0.632, "PBEsol": 0.482, "LDA": 0.444, "one-shot HSE06": 0.543, "methods_agree_on_the_sign": "yes"}}, "r²SCAN+rVV10_stress": {"about": "The film's stress beyond its crystal's, as the mean of its two faces. It's positive where a face would shrink, and x is along the cell's first axis.", "surface_stress_N_per_m": {"xx": 3.54, "yy": 2.96, "xy": 0.18}}, "r²SCAN+rVV10_polarisation": {"the_crystal's_bound_charge_by_formal_charges": "0.91 e on each face of the cell (32 μC/cm²), positive on the bottom", "opposite_charge_of_the_moved_ions_e": 1, "cations'_mean_shift_against_the_anions_along_x_y_and_the_normal_A": {"in_the_crystal": [0.205, -0.115, -0.169], "in_the_film's_middle": [0.198, -0.116, -0.18]}, "about_that_shift": "The film's is the crystal's, plus the mean change in each middle cation's offset from the centre of the 8 anions that are its nearest in the unstrained crystal. ", "that_shift_in_the_middle_along_the_crystal's_as_percent_of_it": 101}, "levels_eV": {"the_top's_vacuum_over_the_bottom's": {"r²SCAN+rVV10": -0.41, "r²SCAN": -0.41, "PBEsol": -0.41, "LDA": -0.42}, "about_the_edges": "Against the vacuum beside each face. The film's own edges are its last filled and first empty levels, wherever in the film they lie. The crystal's edges are those of the bulk, placed by the mean potential at the middle layers' cations, so they leave out surface states and confinement.", "the_film's_own_edges": {"r²SCAN+rVV10": {"top": {"ionisation_energy": 6.27, "electron_affinity": 2.1}, "bottom": {"ionisation_energy": 6.68, "electron_affinity": 2.51}, "gap": 4.17}, "one-shot HSE06": {"top": {"ionisation_energy": 6.91, "electron_affinity": 1.64}, "bottom": {"ionisation_energy": 7.32, "electron_affinity": 2.05}, "gap": 5.26}}, "the_crystal's_edges": {"r²SCAN+rVV10": {"top": {"ionisation_energy": 6.43, "electron_affinity": 2.05}, "bottom": {"ionisation_energy": 6.85, "electron_affinity": 2.46}, "gap": 4.39}, "one-shot HSE06": {"top": {"ionisation_energy": 7.18, "electron_affinity": 1.58}, "bottom": {"ionisation_energy": 7.59, "electron_affinity": 1.99}, "gap": 5.6}}, "change_in_the_crystal's_ionisation_energy_from_the_bare_film_as_the_faces'_mean": {"r²SCAN+rVV10": -0.8, "one-shot HSE06": -0.8, "methods_agree_on_the_sign": "yes"}}, "r²SCAN+rVV10_structure": {"about": "Coordinations are Hoppe's effective ones, with their weighted bond lengths. An anion's charge is Bader's, with its hydrogens'. A face's anions are those down to 1.2 Å under its outer layer of cations.", "space_group_within_0.05_A": "P1", "its_cut_leaves_two_like_faces": false, "the_crystal": {"coordination": 6.8, "bond_A": 2.148, "bader_charge_e": 2.68, "anions": ["4 O on 3 cations at 2.12 Å, -1.33 e", "4 O on 4 cations at 2.19 Å, -1.35 e"]}, "layers_of_cations_from_the_top": {"coordination": [5.8, 6.7, 6.7, 6.7, 5.5], "bond_A": [2.125, 2.147, 2.146, 2.158, 2.122], "bader_charge_e": [2.66, 2.68, 2.68, 2.65, 2.63]}, "spacings_between_them_A": [2.954, 2.971, 2.969, 2.933], "their_changes_from_the_crystal's_percent": [-0.4, 0.2, 0.1, -1.1], "each_face's_anions_and_any_foreign_ones_inside": {"top": ["1 O on 2 cations at 2.01 Å, -1.28 e", "4 O on 3 cations at 2.16 Å, -1.34 e", "2 O on 4 cations at 2.19 Å, -1.34 e", "1 OH on 2 cations at 2.22 Å, -0.72 e"], "bottom": ["2 O on 2 cations at 2.05 Å, -1.31 e", "4 O on 3 cations at 2.16 Å, -1.35 e", "2 O on 4 cations at 2.18 Å, -1.36 e"], "inside": ["1 N on 4 cations at 2.14 Å, -1.64 e"]}, "cell_A": [[7.175, 0.0, 0.0], [3.572, 6.378, 0.0], [0.0, 0.0, 28.9]], "fractional_positions": {"H": "0.2911 0.3022 0.7585", "O": "0.2446 0.2567 0.7319; 0.7350 0.9609 0.7185; 0.3051 0.8592 0.7104; 0.7892 0.3342 0.7098; 0.1413 0.6348 0.6947; 0.6661 0.6825 0.6669; 0.1285 0.1843 0.6554; 0.5074 0.2671 0.6541; 0.9300 0.9497 0.6269; 0.3969 0.6438 0.6156; 0.9833 0.5435 0.6117; 0.4706 0.9908 0.6081; 0.7999 0.3354 0.5894; 0.3261 0.3589 0.5645; 0.7909 0.8626 0.5537; 0.1761 0.9476 0.5510; 0.5833 0.6341 0.5232; 0.0499 0.3362 0.5139; 0.6426 0.2275 0.5095; 0.1318 0.6753 0.5053; 0.4585 0.0189 0.4869; 0.9870 0.0409 0.4623; 0.4483 0.5441 0.4498; 0.8339 0.6355 0.4485; 0.2425 0.3145 0.4205; 0.7065 0.0254 0.4119; 0.3008 0.9104 0.4068; 0.7922 0.3586 0.4032; 0.1169 0.7056 0.3820; 0.1042 0.2251 0.3460; 0.4994 0.3130 0.3435; 0.8997 0.0109 0.3179; 0.3739 0.6864 0.3041; 0.9766 0.5785 0.3024; 0.4412 0.0451 0.2994; 0.7664 0.3981 0.2652; 0.3041 0.3845 0.2479; 0.7643 0.9101 0.2461; 0.1383 0.0036 0.2415", "Zr": "0.9760 0.9977 0.6927; 0.9821 0.4712 0.6849; 0.4703 0.0136 0.6844; 0.4696 0.5433 0.6830; 0.6607 0.6750 0.5883; 0.6444 0.1656 0.5868; 0.1414 0.2110 0.5826; 0.1280 0.7029 0.5785; 0.3199 0.3548 0.4857; 0.3089 0.8437 0.4825; 0.7973 0.8983 0.4803; 0.7878 0.3870 0.4766; 0.9773 0.0404 0.3847; 0.9669 0.5294 0.3793; 0.4593 0.5836 0.3765; 0.4496 0.0654 0.3736; 0.6481 0.7222 0.2861; 0.6080 0.2181 0.2762; 0.1218 0.2548 0.2745; 0.0885 0.7826 0.2714", "N": "0.6470 0.7255 0.3571"}}, "run_times": ["a crystal's r²SCAN+rVV10 relaxation in VASP, with steps from PET-MAD, 2 runs (12 atoms): 274 to 1,361 s each on 16 vCPUs (AMD EPYC).", "a search of the faces with the learned potential PET-MAD, 5 runs (60 to 61 atoms): 288 to 666 s each on 16 vCPUs (AMD EPYC, Intel Xeon).", "a film's r²SCAN+rVV10 relaxation in VASP, with steps from PET-MAD, 9 runs (60 to 61 atoms): 636 to 2,165 s each on 16 vCPUs (AMD EPYC, Intel Xeon).", "relaxations with the learned potential PET-MAD, 3 runs (60 to 61 atoms): 31 to 103 s each on 8 vCPUs (AMD EPYC, Intel Xeon).", "a film's single points in VASP, in r²SCAN+rVV10, r²SCAN, PBEsol and the LDA, with Bader's charges by critic2, 2 runs (60 to 61 atoms): 1,736 to 2,123 s each on 16 vCPUs (AMD EPYC).", "a film's one-shot HSE06 single point in VASP, after one in r²SCAN+rVV10, 2 runs (60 to 61 atoms): 1,203 to 1,663 s each on 16 vCPUs (AMD EPYC).", "a crystal's single points in VASP, in r²SCAN+rVV10, r²SCAN, PBEsol and the LDA, with Bader's charges by critic2 (12 atoms): 209 s on 8 vCPUs (Intel Xeon).", "a crystal's one-shot HSE06 single point in VASP, after one in r²SCAN+rVV10, 3 runs (12 atoms): 171 to 297 s each on 8 vCPUs (AMD EPYC).", "a crystal's single points in VASP, in r²SCAN+rVV10, r²SCAN, PBEsol and the LDA, with Bader's charges by critic2, 2 runs (12 atoms): 179 to 240 s each on 16 vCPUs (AMD EPYC).", "a molecule's r²SCAN+rVV10 relaxation in VASP, and its single points in the other functionals, 2 runs (3 to 4 atoms): 344 to 457 s each on 16 vCPUs (AMD EPYC, Intel Xeon)."]}